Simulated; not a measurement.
{"material": "amorphous Si₇₈N₂₂ at 2.593 g/cm³", "family": "covalent amorphous films", "design": {"base": "Si", "second": "N", "second_percent": 22, "third": null, "third_percent": 0, "fourth": null, "fourth_percent": 0, "packing": 103}, "nominal_atomic_percent": {"N": 22.0, "Si": 78.0}, "method": "One cell of this glass, which learned potentials quenched from the melt and DFT then relaxed. One cell's values scatter about the glass's. Springs hindered gas molecules from forming while it was hot, and where there is Si they also hinder any O from bonding to C or H. The density is an input. So fast a quench leaves far more dangling bonds than a real film has, and the composition may really crystallise or unmix. VASP then calculated the cells in r²SCAN+rVV10 at one k-point, without spin. A cell counts as relaxed if no force is over 0.15 eV/Å. A learned potential proposes how the ions follow a strain or a field, and directions in which it slides are pinned. That can leave one cell's modulus a fifth too high. The moduli are Voigt's averages, an upper bound. Neighbours are counted within 0.4 Å of the sum of their covalent radii but not across four-membered rings, and their means are over the atoms other than hydrogen. The mean bond length averages each kind of bond's median, and leaves out bonds to hydrogen. The formation energy is from the elements' crystals and molecules, whose runs had their own cutoff and k-meshes, with no correction. The electrons' responses are plain r²SCAN's. The spectrum is of independent electrons on a finer mesh, with the empty bands raised by HSE06's shift. The index is at 633 nm, from ε∞ in a finite field, with that spectrum's dispersion. A defect's absorption can pull a cell's index below √ε∞.", "check_against_measurements": {"summary": "Against measurements on deposited films, at their measured densities, this method's mean error, and its root-mean-square error in a change, were: Young's modulus 15% high and 31% (9 cases, and 4 with no value); index 31% high and 76% (10 cases, and 7 with no value); dielectric constant κ 4% low and 23% (13 cases, and 1 with no value). Over amorphous materials of all sorts, they were 1% high and 2% for 50 bond lengths, and 1% high and 13% for 53 coordination numbers. The index did no better than predicting no change. No formation energy or thermal conductivity was compared.", "properties": {"Young's modulus": {"bar": "missed, with an error in a change of 31%, against a bar of 22% and 143% for predicting no change", "least_change_taken_as_resolved": "37%"}, "dielectric constant κ": {"bar": "missed, with an error in a change of 23%, against a bar of 15% and 40% for predicting no change", "least_change_taken_as_resolved": "27%"}, "mean bond length": {"bar": "missed, with an error in a change of 2.7% among films, against a bar of 2% and 22% for predicting no change", "least_change_taken_as_resolved": "4%"}, "mean coordination number": {"bar": "missed, with an error in a change of 13% (15% among films), against a bar of 10% and 69% for predicting no change", "least_change_taken_as_resolved": "17%"}}, "failed": {"refractive index": "an error in a change of 76%, against a bar of 3.5% and 18% for predicting no change"}}, "atoms_in_the_cell": {"N": 22, "Si": 78}, "density_g_per_cm3": 2.593, "youngs_modulus_gpa": 149.414, "mean_coordination": 3.8, "mean_bond_length_angstrom": 2.143, "formation_energy_ev_per_atom": -0.176, "pressure_gpa": 1.795, "bulk_modulus_gpa": 99.729, "shear_modulus_gpa": 59.751, "hse06_gap_between_levels_at_gamma_ev": 0.468, "failures": ["It gave no response to a field. Its ε∞ was very uneven or far too large, as a level in the gap can make it, and is left out."], "structure_from_the_learned_potential": {"cubic_cell_side_angstrom": 11.697, "positions_angstrom": {"N": [[8.864, 2.546, 7.903], [2.264, 3.141, 9.951], [3.424, 7.447, 8.316], [6.159, 1.94, 8.301], [1.64, 7.184, 10.466], [5.405, 11.139, 7.387], [6.514, 9.432, 9.264], [4.918, 3.043, 10.701], [8.034, 1.832, 10.408], [8.176, 7.476, 8.498], [10.03, 9.757, 8.336], [7.671, 9.481, 6.789], [8.014, 11.658, 8.398], [8.225, 0.648, 1.122], [9.725, 5.193, 8.003], [1.607, 5.29, 8.446], [0.098, 4.917, 10.695], [10.761, 7.35, 9.49], [11.012, 7.097, 0.559], [1.124, 9.093, 8.116], [11.361, 2.972, 8.854], [3.969, 5.504, 10.113]], "Si": [[3.477, 4.01, 10.892], [0.806, 9.05, 6.389], [1.38, 1.011, 7.36], [5.398, 1.949, 0.315], [5.034, 3.058, 8.942], [6.515, 7.715, 8.97], [7.537, 11.587, 4.217], [0.23, 2.115, 1.188], [6.366, 7.649, 4.26], [7.695, 9.158, 0.798], [9.004, 6.432, 2.979], [10.946, 4.002, 0.233], [0.03, 6.635, 10.728], [7.8, 5.708, 4.862], [4.99, 4.879, 2.418], [1.042, 2.942, 6.078], [2.879, 9.109, 8.376], [10.545, 7.777, 5.983], [1.878, 9.296, 2.939], [4.076, 4.832, 4.557], [9.695, 11.414, 7.944], [4.232, 1.518, 5.274], [9.293, 6.414, 9.196], [2.19, 4.785, 6.876], [7.612, 6.815, 1.141], [9.781, 3.667, 8.792], [6.834, 3.662, 5.543], [2.094, 8.509, 11.527], [6.242, 10.111, 10.845], [5.8, 8.842, 2.299], [8.504, 10.979, 2.153], [2.721, 0.192, 10.836], [10.681, 3.626, 5.122], [2.062, 5.94, 4.788], [4.612, 8.111, 5.595], [1.149, 11.246, 5.528], [4.942, 1.079, 7.45], [2.651, 6.364, 9.354], [3.732, 9.849, 10.525], [2.929, 1.711, 9.054], [7.182, 0.659, 11.409], [2.958, 4.19, 1.456], [6.372, 3.029, 2.129], [11.091, 0.217, 4.125], [4.179, 10.098, 6.651], [9.364, 0.319, 5.653], [8.854, 2.551, 6.164], [4.871, 6.883, 7.484], [3.707, 0.617, 1.211], [8.794, 3.328, 11.039], [10.899, 5.794, 1.751], [1.442, 5.64, 2.523], [11.378, 8.986, 9.115], [2.381, 8.187, 4.943], [3.947, 10.425, 2.643], [9.829, 5.569, 6.261], [10.362, 8.723, 0.75], [7.751, 1.596, 8.751], [5.506, 6.307, 10.664], [0.393, 0.492, 11.103], [8.571, 2.309, 1.662], [6.186, 1.864, 4.132], [10.506, 2.258, 3.064], [4.779, 4.548, 6.907], [2.32, 2.138, 2.235], [2.664, 2.919, 4.42], [8.989, 8.622, 7.488], [0.889, 4.036, 9.434], [0.155, 9.907, 11.176], [5.107, 6.894, 1.235], [2.675, 7.482, 1.8], [11.375, 1.18, 8.927], [9.528, 8.508, 4.044], [3.354, 11.178, 4.79], [6.879, 10.464, 7.951], [7.792, 5.454, 10.909], [10.692, 10.023, 2.717], [7.55, 9.444, 5.062]]}}, "structure_relaxed_by_dft": {"cubic_cell_side_angstrom": 11.697, "positions_angstrom": {"N": [[8.876, 2.536, 7.91], [2.3, 3.135, 9.879], [3.427, 7.466, 8.322], [6.169, 1.946, 8.348], [1.652, 7.187, 10.454], [5.374, 11.172, 7.426], [6.522, 9.417, 9.257], [4.906, 3.027, 10.698], [8.06, 1.828, 10.411], [8.173, 7.466, 8.477], [10.008, 9.742, 8.358], [7.65, 9.491, 6.776], [8.01, 11.654, 8.396], [8.269, 0.655, 1.104], [9.737, 5.19, 8.009], [1.587, 5.305, 8.437], [0.131, 4.898, 10.704], [10.76, 7.338, 9.503], [11.051, 7.099, 0.564], [1.106, 9.1, 8.115], [11.361, 2.959, 8.866], [3.961, 5.488, 10.105]], "Si": [[3.461, 3.998, 10.886], [0.773, 9.072, 6.388], [1.378, 1.015, 7.355], [5.409, 1.927, 0.312], [5.107, 3.144, 8.953], [6.511, 7.707, 8.925], [7.534, 11.574, 4.212], [0.211, 2.095, 1.205], [6.334, 7.61, 4.279], [7.69, 9.156, 0.822], [9.006, 6.475, 2.976], [10.956, 4.002, 0.24], [0.054, 6.625, 10.725], [7.817, 5.675, 4.841], [4.939, 4.844, 2.387], [1.091, 2.955, 6.065], [2.864, 9.119, 8.366], [10.54, 7.789, 5.973], [1.874, 9.263, 2.926], [4.106, 4.89, 4.54], [9.686, 11.396, 7.943], [4.255, 1.519, 5.302], [9.288, 6.414, 9.197], [2.227, 4.793, 6.885], [7.584, 6.828, 1.137], [9.781, 3.66, 8.798], [6.886, 3.632, 5.588], [2.122, 8.515, 11.502], [6.239, 10.098, 10.836], [5.776, 8.809, 2.298], [8.52, 10.982, 2.164], [2.711, 0.22, 10.848], [10.719, 3.629, 5.159], [2.057, 5.937, 4.787], [4.57, 8.14, 5.584], [1.158, 11.261, 5.525], [4.922, 1.129, 7.49], [2.65, 6.366, 9.334], [3.717, 9.888, 10.491], [2.945, 1.68, 9.034], [7.209, 0.652, 11.405], [2.917, 4.143, 1.43], [6.33, 3.012, 2.143], [11.097, 0.227, 4.14], [4.163, 10.126, 6.662], [9.366, 0.293, 5.653], [8.907, 2.525, 6.157], [4.861, 6.912, 7.457], [3.717, 0.622, 1.223], [8.788, 3.314, 11.073], [10.918, 5.804, 1.762], [1.46, 5.624, 2.517], [11.366, 8.98, 9.132], [2.333, 8.183, 4.955], [3.933, 10.429, 2.652], [9.844, 5.581, 6.259], [10.363, 8.714, 0.771], [7.763, 1.588, 8.757], [5.502, 6.298, 10.628], [0.365, 0.487, 11.112], [8.543, 2.312, 1.695], [6.21, 1.857, 4.163], [10.475, 2.267, 3.104], [4.748, 4.612, 6.845], [2.3, 2.112, 2.26], [2.722, 2.928, 4.419], [8.971, 8.625, 7.47], [0.901, 4.029, 9.409], [0.172, 9.895, 11.193], [5.086, 6.863, 1.204], [2.676, 7.475, 1.768], [11.364, 1.164, 8.917], [9.499, 8.549, 4.058], [3.365, 11.2, 4.794], [6.858, 10.475, 7.948], [7.816, 5.443, 10.914], [10.679, 10.041, 2.741], [7.499, 9.43, 5.042]]}}, "run_times": ["melt and quenches on learned NEPs in LAMMPS, and an anneal on PET-MAD-S 1.6, 6 runs (100 atoms): 2,181 to 4,981 s each on 4 vCPUs (AMD EPYC, Intel Xeon).", "r²SCAN+rVV10 relaxation in VASP, 6 runs (100 atoms): 415 to 1,345 s each on 16 vCPUs (AMD EPYC).", "r²SCAN response to a field in VASP, 3 runs (100 atoms): 1,491 to 3,110 s each on 16 vCPUs (AMD EPYC).", "r²SCAN+rVV10 force constants in VASP, 3 runs (100 atoms): 507 to 954 s each on 16 vCPUs (AMD EPYC, Intel Xeon).", "r²SCAN+rVV10 elastic constants in VASP, 6 runs (100 atoms): 1,034 to 1,824 s each on 16 vCPUs (AMD EPYC).", "HSE06 levels in VASP, 4 runs (100 atoms): 89 to 177 s each on 16 vCPUs (AMD EPYC).", "r²SCAN optical spectrum in VASP, 4 runs (100 atoms): 554 to 641 s each on 16 vCPUs (AMD EPYC).", "r²SCAN response to a field in VASP, with no result: 83 s on 16 vCPUs (AMD EPYC)."]}